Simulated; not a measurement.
{"formula": "Ba2Cu3ZnGe4", "space_group": "P-4m2", "property": "plasma frequency and Fermi velocity", "method": {"name": "r²SCAN", "program": "The DFT code and BoltzTraP2 26.3.1", "known_error": "In our tests on 28 metals, its plasma frequencies missed the measured ones by 13% in the median and were mostly too high, most of all in the magnets Fe and FeSn, at 1.7 and 2.6 times the measured."}, "notes": ["BoltzTraP2 interpolated the bands from 1650 irreducible k-points. The sums over the Fermi surface are at 300 K, without spin–orbit coupling. The plasma frequency is Drude's, unscreened. All electrons are taken to have one mean free path λ, which isn't calculated. Correlations that make electrons heavier are left out."], "structure": {"cell": {"a": 4.382, "c": 10.566}, "sites": [["Ba", "2g", 0, 0.5, 0.25], ["Cu", "1a", 0, 0, 0], ["Cu", "2g", 0, 0.5, 0.6212], ["Zn", "1b", 0.5, 0.5, 0], ["Ge", "1c", 0.5, 0.5, 0.5], ["Ge", "1d", 0, 0, 0.5], ["Ge", "2g", 0, 0.5, 0.8713]], "relaxed_in": "r²SCAN", "starting_structure": "a calculated one from the Alexandria database"}, "values": {"plasma_frequency_eV": 4.73, "rms_fermi_velocity_1e5_m_per_s": 6.53, "resistivity_times_mean_free_path_1e-16_ohm_m2": 14.9, "lowest_plasma_frequency_eV": 3.13, "highest_plasma_frequency_eV": 5.35, "resistivity_times_mean_free_path_along_best_axis_1e-16_ohm_m2": 11.6, "resistivity_times_mean_free_path_along_worst_axis_1e-16_ohm_m2": 33.6}, "ground_state": {"method": "r²SCAN", "program": "dft", "energy_above_hull_meV_per_atom": 71, "magnetic_order": "none"}, "notes_on_the_results": {"notes": ["The plasma frequency is 5.35 eV in the ab plane and 3.13 along c, with a root mean square of 4.73. On their own k-mesh, these sums have 0.41 states per eV and atom at the Fermi level.", "The resistivity times λ is 11.6 × 10⁻¹⁶ Ω m² in the ab plane and 33.6 along c, with a harmonic mean of 14.9."]}, "run_times": {"this_property": ["r²SCAN single point with band energies (10 atoms, 256 k-points, bands at 50 k-points): 36 s on 4 vCPUs (AMD EPYC).", "r²SCAN single point with band energies, 9 runs (10 atoms, 256 k-points): from 13 s (bands at 105 k-points) to 37 s (bands at 654 k-points) on 16 vCPUs (AMD EPYC), summing to 4.2 min.", "BoltzTraP2, band interpolation and Boltzmann transport, 5 runs (10 atoms, 5 bands): from 4 s (50 irreducible k-points) to 19 s (1,650 irreducible k-points) on 4 vCPUs (AMD EPYC), summing to 41 s.", "Together these used 73 vCPU-minutes."]}}